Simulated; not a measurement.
{"series": "Core levels after adsorption of ammonia and the methylamines on bare Ir(111)", "what_changes": "the number of methyl groups", "about": "These values are gathered from the members' own records, and the series may have further members that aren't given here. A pair of members is compared in the methods that have both. The methods disagree on it if two put it in opposite orders, each by more than any stated margin, and it's otherwise too close to tell if one is within that margin. Signs are counted likewise. A percentage is null where the mean size is within the margin. Agreement between methods doesn't show that they're right.", "quantities": [{"quantity": "N 1s binding energy from the Fermi level, in eV", "methods_and_checks": ["Plane-wave PAW DFT in VASP 6.6.1, as the difference of total energies with and without a core hole, corrected on a surface for the hole's periodic images. Each functional takes the same structure, which r²SCAN+rVV10 in our DFT code relaxed, mostly from a learned potential's proposal. Each element's binding energies are tied to one measured line, so the functionals' agreement on their size shows little, and it's their changes between members that test them. The runs have a frozen core, and on our test molecules r²SCAN's 2p shifts of Al, Si, P and S were on average 6 to 7% larger than all-electron PySCF's, by up to 0.6 eV, and some metals' were off by as large a share or more. A small shift whose initial- and final-state parts nearly cancel can be off by a larger one. A member with unlike atoms of an element gives the sort that its note names. Unless the quantity names an element, that atom can be of another element from one member to the next, as the one that binds comes first. Outside metals each face has its own zero, its vacuum level, so a change of binding energy between faces includes that of their potentials, and spectra wouldn't show it as it stands. Members can differ in their site and coverage, and their own records have the known errors."], "members": [{"member": "NH3", "note": "1s of N in NH3, bonded to 3 H, and to Ir of the surface", "r²SCAN": 400.11, "RPBE": 400.12, "PBEsol": 400.06}, {"member": "MeNH2", "note": "1s of N in MeNH2, bonded to 2 H and C, and to Ir of the surface; its sort is unchecked against measurements", "r²SCAN": 399.94, "RPBE": 399.98, "PBEsol": 399.96}, {"member": "HNMe2", "note": "1s of N in HNMe2, bonded to H and 2 C, and to Ir of the surface; its sort is unchecked against measurements", "r²SCAN": 399.91, "RPBE": 399.97, "PBEsol": 399.99}, {"member": "NMe3", "note": "1s of N in NMe3, bonded to 3 C, and to Ir of the surface; its sort is unchecked against measurements", "r²SCAN": 400.01, "RPBE": 400.07, "PBEsol": 400.14}], "agreement": {"margin": 0.1, "all methods": {"on_each_member's_sign": {"agree": 4, "disagree": 0}, "on_each_pair's_order": {"agree": 0, "disagree": 0, "too_close_to_tell": 6}}, "RPBE against r²SCAN": {"on_each_member's_sign": {"agree": 4, "disagree": 0}, "on_each_pair's_order": {"agree": 2, "disagree": 0, "too_close_to_tell": 4}, "mean_difference": 0.0425, "mean_absolute_difference_as_percent_of_the_mean_size": 0.0, "mean_absolute_difference_in_changes_between_members_as_percent_of_their_mean_size": 25.4}, "PBEsol against r²SCAN": {"on_each_member's_sign": {"agree": 4, "disagree": 0}, "on_each_pair's_order": {"agree": 0, "disagree": 0, "too_close_to_tell": 6}, "mean_difference": 0.045, "mean_absolute_difference_as_percent_of_the_mean_size": 0.0, "mean_absolute_difference_in_changes_between_members_as_percent_of_their_mean_size": 89.6}}}, {"quantity": "shift of the named atom's line from the free molecule's, in eV", "methods_and_checks": ["Plane-wave PAW DFT in VASP 6.6.1, as the difference of total energies with and without a core hole, corrected on a surface for the hole's periodic images. Each functional takes the same structure, which r²SCAN+rVV10 in our DFT code relaxed, mostly from a learned potential's proposal. Each element's binding energies are tied to one measured line, so the functionals' agreement on their size shows little, and it's their changes between members that test them. The runs have a frozen core, and on our test molecules r²SCAN's 2p shifts of Al, Si, P and S were on average 6 to 7% larger than all-electron PySCF's, by up to 0.6 eV, and some metals' were off by as large a share or more. A small shift whose initial- and final-state parts nearly cancel can be off by a larger one. A member with unlike atoms of an element gives the sort that its note names. Unless the quantity names an element, that atom can be of another element from one member to the next, as the one that binds comes first. Outside metals each face has its own zero, its vacuum level, so a change of binding energy between faces includes that of their potentials, and spectra wouldn't show it as it stands. Members can differ in their site and coverage, and their own records have the known errors."], "members": [{"member": "NH3", "note": "1s of N in NH3, bonded to 3 H, and to Ir of the surface; counted from free NH3's N bonded to 3 H", "r²SCAN": 0.15, "RPBE": -0.05, "PBEsol": 0.19}, {"member": "MeNH2", "note": "1s of N in MeNH2, bonded to 2 H and C, and to Ir of the surface; counted from free MeNH2's N bonded to 2 H and C; its sort is unchecked against measurements", "r²SCAN": 0.41, "RPBE": 0.25, "PBEsol": 0.45}, {"member": "HNMe2", "note": "1s of N in HNMe2, bonded to H and 2 C, and to Ir of the surface; counted from free HNMe2's N bonded to H and 2 C; its sort is unchecked against measurements", "r²SCAN": 0.62, "RPBE": 0.48, "PBEsol": 0.67}, {"member": "NMe3", "note": "1s of N in NMe3, bonded to 3 C, and to Ir of the surface; counted from free NMe3's N bonded to 3 C; its sort is unchecked against measurements", "r²SCAN": 0.82, "RPBE": 0.68, "PBEsol": 0.86}], "agreement": {"margin": 0.1, "all methods": {"on_each_member's_sign": {"agree": 3, "disagree": 0, "too_close_to_tell": 1}, "on_each_pair's_order": {"agree": 6, "disagree": 0}}, "RPBE against r²SCAN": {"on_each_member's_sign": {"agree": 3, "disagree": 0, "too_close_to_tell": 1}, "on_each_pair's_order": {"agree": 6, "disagree": 0}, "mean_difference": -0.16, "mean_absolute_difference_as_percent_of_the_mean_size": 32.0, "mean_absolute_difference_in_changes_between_members_as_percent_of_their_mean_size": 9.0}, "PBEsol against r²SCAN": {"on_each_member's_sign": {"agree": 4, "disagree": 0}, "on_each_pair's_order": {"agree": 6, "disagree": 0}, "mean_difference": 0.0425, "mean_absolute_difference_as_percent_of_the_mean_size": 8.5, "mean_absolute_difference_in_changes_between_members_as_percent_of_their_mean_size": 1.4}}}, {"quantity": "shift from the substrate's own line, of a surface atom that the species has changed, in eV", "methods_and_checks": ["Plane-wave PAW DFT in VASP 6.6.1, as the difference of total energies with and without a core hole, corrected on a surface for the hole's periodic images. Each functional takes the same structure, which r²SCAN+rVV10 in our DFT code relaxed, mostly from a learned potential's proposal. Each element's binding energies are tied to one measured line, so the functionals' agreement on their size shows little, and it's their changes between members that test them. The runs have a frozen core, and on our test molecules r²SCAN's 2p shifts of Al, Si, P and S were on average 6 to 7% larger than all-electron PySCF's, by up to 0.6 eV, and some metals' were off by as large a share or more. A small shift whose initial- and final-state parts nearly cancel can be off by a larger one. A member with unlike atoms of an element gives the sort that its note names. Unless the quantity names an element, that atom can be of another element from one member to the next, as the one that binds comes first. Outside metals each face has its own zero, its vacuum level, so a change of binding energy between faces includes that of their potentials, and spectra wouldn't show it as it stands. Members can differ in their site and coverage, and their own records have the known errors."], "members": [{"member": "NH3", "note": "4f7/2 of surface Ir bonded to 9 Ir, and to N of the species", "r²SCAN": -0.07, "RPBE": -0.09, "PBEsol": -0.08}, {"member": "MeNH2", "note": "4f7/2 of surface Ir bonded to 9 Ir, and to N of the species; its sort is unchecked against measurements", "r²SCAN": -0.08, "RPBE": -0.09, "PBEsol": -0.08}, {"member": "HNMe2", "note": "4f7/2 of surface Ir bonded to 9 Ir, and to N of the species; its sort is unchecked against measurements", "r²SCAN": -0.11, "RPBE": -0.13, "PBEsol": -0.12}, {"member": "NMe3", "note": "4f7/2 of surface Ir bonded to 9 Ir, and to N of the species; its sort is unchecked against measurements", "r²SCAN": -0.18, "RPBE": -0.19, "PBEsol": -0.18}], "agreement": {"margin": 0.1, "all methods": {"on_each_member's_sign": {"agree": 2, "disagree": 0, "too_close_to_tell": 2}, "on_each_pair's_order": {"agree": 0, "disagree": 0, "too_close_to_tell": 6}}, "RPBE against r²SCAN": {"on_each_member's_sign": {"agree": 2, "disagree": 0, "too_close_to_tell": 2}, "on_each_pair's_order": {"agree": 0, "disagree": 0, "too_close_to_tell": 6}, "mean_difference": -0.015, "mean_absolute_difference_as_percent_of_the_mean_size": 13.6, "mean_absolute_difference_in_changes_between_members_as_percent_of_their_mean_size": null}, "PBEsol against r²SCAN": {"on_each_member's_sign": {"agree": 2, "disagree": 0, "too_close_to_tell": 2}, "on_each_pair's_order": {"agree": 0, "disagree": 0, "too_close_to_tell": 6}, "mean_difference": -0.005, "mean_absolute_difference_as_percent_of_the_mean_size": 4.5, "mean_absolute_difference_in_changes_between_members_as_percent_of_their_mean_size": null}}}, {"quantity": "C 1s binding energy from the Fermi level, in eV", "methods_and_checks": ["Plane-wave PAW DFT in VASP 6.6.1, as the difference of total energies with and without a core hole, corrected on a surface for the hole's periodic images. Each functional takes the same structure, which r²SCAN+rVV10 in our DFT code relaxed, mostly from a learned potential's proposal. Each element's binding energies are tied to one measured line, so the functionals' agreement on their size shows little, and it's their changes between members that test them. The runs have a frozen core, and on our test molecules r²SCAN's 2p shifts of Al, Si, P and S were on average 6 to 7% larger than all-electron PySCF's, by up to 0.6 eV, and some metals' were off by as large a share or more. A small shift whose initial- and final-state parts nearly cancel can be off by a larger one. A member with unlike atoms of an element gives the sort that its note names. Unless the quantity names an element, that atom can be of another element from one member to the next, as the one that binds comes first. Outside metals each face has its own zero, its vacuum level, so a change of binding energy between faces includes that of their potentials, and spectra wouldn't show it as it stands. Members can differ in their site and coverage, and their own records have the known errors."], "members": [{"member": "MeNH2", "note": "1s of C in MeNH2, bonded to 3 H and N; its sort is unchecked against measurements", "r²SCAN": 285.58, "RPBE": 285.59, "PBEsol": 285.48}, {"member": "HNMe2", "note": "1s of C in HNMe2, bonded to 3 H and N; its sort is unchecked against measurements", "r²SCAN": 285.38, "RPBE": 285.4, "PBEsol": 285.29}, {"member": "NMe3", "note": "1s of C in NMe3, bonded to 3 H and N; its sort is unchecked against measurements", "r²SCAN": 285.26, "RPBE": 285.27, "PBEsol": 285.17}], "agreement": {"margin": 0.1, "all methods": {"on_each_member's_sign": {"agree": 3, "disagree": 0}, "on_each_pair's_order": {"agree": 3, "disagree": 0}}, "RPBE against r²SCAN": {"on_each_member's_sign": {"agree": 3, "disagree": 0}, "on_each_pair's_order": {"agree": 3, "disagree": 0}, "mean_difference": 0.0133, "mean_absolute_difference_as_percent_of_the_mean_size": 0.0, "mean_absolute_difference_in_changes_between_members_as_percent_of_their_mean_size": 3.1}, "PBEsol against r²SCAN": {"on_each_member's_sign": {"agree": 3, "disagree": 0}, "on_each_pair's_order": {"agree": 3, "disagree": 0}, "mean_difference": -0.0933, "mean_absolute_difference_as_percent_of_the_mean_size": 0.0, "mean_absolute_difference_in_changes_between_members_as_percent_of_their_mean_size": 3.1}}}]}